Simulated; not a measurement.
{"material": "BaRh2P2", "space_group": "I4/mmm (139)", "method": "Plane-wave PAW DFT in our DFT code, on a perfect, fully ordered crystal, which may really be disordered, or stable only at another pressure or temperature. The main method, r²SCAN, relaxed it at 0 K within its space group, and searched its primitive cell for a lower electronic or magnetic state. Its Fermi surface is in r²SCAN, PBEsol, LAK (the meta-GGA of Lebeda, Aschebrock and Kümmel), HSE06 and r²SCAN with spin–orbit coupling, all from that structure and any moments, with no further search. Spin–orbit coupling is left out unless it's named. The interpolated bands were cut into sheets at a row of energies, for a thermal mean at 295 K, and Chambers's formula was summed over the electrons' semiclassical orbits on them, without magnetic breakdown. Except in any section on phonons, the scattering isn't calculated. Every state is assumed to have either the same mean free path λ or the same relaxation time, whose size then cancels from the weak-field Hall coefficient. In HSE06 the sheets are the program's coarser ones, since the run with the usual ones failed. The Hall tensors for assumed scattering in HSE06, at 295 K, and any bands' parts of them, come instead from further runs, in which our own code summed the weak-field limit of Chambers's formula over the sheets' triangles, with no orbits. Those sheets were cut at the usual accuracy, though in HSE06 without the program's optional refinement.", "definitions": "The Hall tensor R is that of E = (R B) × J, and is negative for electrons. Its mean is a third of its trace. The Hall density is 1/|eR|, from that mean, and counts the carriers only for a single round pocket. ρλ is the resistivity times an equal path, and its mean is that of the mean conductivity. The Hall mobility is the size of the mean R over the mean resistivity, so in an anisotropic metal it mixes directions. It's left out where the anisotropy is extreme, or puts it above the mobility for every choice of axes. The ballistic conductance is per area of the named plane. x lies along a, y in the plane of a and b, and z at right angles to both.", "tests": "Our tests, as shares of a Hall tensor's largest component (or of 0.5e-10 m³/C, if that is more), for assumed scattering: in the main method, finer meshes and sheets moved about 4,000 metals' tensors at 0 K by a median 0.3%, about one in 100 by over 10%, and the worst by 56%. Our own sum over the triangles stands in for the orbits where the usual sheets failed, where ρλ differs over tenfold between directions, or where the tensors at 0 and 295 K lie very far apart. In PBEsol, VASP with BoltzTraP2 repeated 131 cells of up to 8 atoms within a median 2.5% for equal paths and 5% for equal times, though a tenth were over about 20% off, and the worst 73%. The finer settings moved the mean transverse magnetoresistance at 100 T nm by a median 0.3% of itself and up to 20%, where it's over 0.001%. HSE06's k-mesh is twice as coarse as the others', and neither it nor the phonons' meshes were tested.", "lab_check": "Our Hall coefficients missed their lab check, which was fixed beforehand for equal paths. In 15 nonmagnetic compounds at room temperature, two of them silicides and none an aluminide, the main method's differed from the measured ones by a median 59%, with one sign wrong, and 5 of 14 elements' signs were wrong too. For equal times the compounds' differed by 57%, with no sign wrong. With the phonons' own scattering they differed by 39%, with no sign wrong, in the 14 that gave a value. Most of the measurements are of films or were read off figures, and three doubtful ones were left out. Other studies of three of our worst misses, which we looked for only afterwards, differ from those used by up to tenfold and lie nearer to ours, so these figures may overstate our errors up to twofold.", "series": ["Crystals in I4/mmm with 2 P, 2 Rh and 1 X in the primitive cell: Hall coefficients", "Crystals in I4/mmm with 1 Ba, 2 P and 2 X in the primitive cell: Hall coefficients", "Crystals in I4/mmm with 1 Ba, 2 Rh and 2 X in the primitive cell: Hall coefficients"], "doubts": ["Some of these results are doubtful; see the notes after them."], "with_the_phonons'_scattering": "Its phonons weren't calculated, so its stability is unchecked too.", "Hall_coefficient_at_295_K_for_assumed_scattering_1e-10_m3_C": {"r²SCAN": {"equal_mean_free_paths": {"field along a": -1.39, "field along c": -0.842, "mean": -1.21}, "equal_relaxation_times": {"field along a": -0.332, "field along c": 0.493, "mean": -0.057}}, "PBEsol": {"equal_mean_free_paths": {"field along a": -1.21, "field along c": -0.745, "mean": -1.06}, "equal_relaxation_times": {"field along a": -0.248, "field along c": 0.454, "mean": -0.014}}, "LAK": {"equal_mean_free_paths": {"field along a": -1.72, "field along c": -0.982, "mean": -1.47}, "equal_relaxation_times": {"field along a": -0.531, "field along c": 0.497, "mean": -0.189}}, "HSE06": {"equal_mean_free_paths": {"field along a": -0.338, "field along c": -1.14, "mean": -0.606}, "equal_relaxation_times": {"field along a": 0.331, "field along c": -0.696, "mean": -0.011}}, "r²SCAN with spin–orbit coupling": {"equal_mean_free_paths": {"field along a": -1.23, "field along c": -0.867, "mean": -1.11}, "equal_relaxation_times": {"field along a": -0.242, "field along c": 0.005, "mean": -0.16}}}, "its_mean_for_equal_paths": {"sign": "All 5 methods with a value have it negative, though they share that assumption.", "range_across_methods_1e-10_m3_C": 0.864, "as_percent_of_their_mean_size": 79.0}, "from_that_mean": {"r²SCAN": {"sign": "as of electrons", "Hall_density_1e22_per_cm3": 5.16, "Hall_density_per_atom": 1.02, "Hall_mobility_for_each_nm_of_path_cm2_V_s": 0.887}, "PBEsol": {"sign": "as of electrons", "Hall_density_1e22_per_cm3": 5.91, "Hall_density_per_atom": 1.17, "Hall_mobility_for_each_nm_of_path_cm2_V_s": 0.785}, "LAK": {"sign": "as of electrons", "Hall_density_1e22_per_cm3": 4.24, "Hall_density_per_atom": 0.842, "Hall_mobility_for_each_nm_of_path_cm2_V_s": 1.08}, "HSE06": {"sign": "as of electrons", "Hall_density_1e22_per_cm3": 10.3, "Hall_density_per_atom": 2.04, "Hall_mobility_for_each_nm_of_path_cm2_V_s": 0.411}, "r²SCAN with spin–orbit coupling": {"sign": "as of electrons", "Hall_density_1e22_per_cm3": 5.63, "Hall_density_per_atom": 1.12, "Hall_mobility_for_each_nm_of_path_cm2_V_s": 0.803}}, "by_band_in_r²SCAN_for_equal_paths": {"about": "The bands near the Fermi level, upwards in energy, but for those with next to no part. Two that a screw axis sticks together on a face of the zone count as one.", "bands": [{"percent_of_the_conductivity": 65.0, "part_of_the_mean_Hall_coefficient_1e-10_m3_C": -0.227}, {"percent_of_the_conductivity": 35.0, "part_of_the_mean_Hall_coefficient_1e-10_m3_C": -0.978}]}, "magnetoresistance": {"about": "The rise of the resistivity in a field, in % and to no finer than 0.001, for equal paths. It depends only on the field times the path. A mean is over fields and currents along x, y and z. These values have no lab check.", "transverse_mean": {"r²SCAN": {"100 T nm": 0.93, "1000 T nm": 32.0}, "PBEsol": {"100 T nm": 0.92, "1000 T nm": 31.0}, "LAK": {"100 T nm": 0.97, "1000 T nm": 33.0}, "HSE06": {"100 T nm": 0.73, "1000 T nm": 27.0}, "r²SCAN with spin–orbit coupling": {"100 T nm": 0.76, "1000 T nm": 31.0}}, "longitudinal_mean": {"r²SCAN": {"100 T nm": 0.38, "1000 T nm": 12.0}, "PBEsol": {"100 T nm": 0.39, "1000 T nm": 13.0}, "LAK": {"100 T nm": 0.38, "1000 T nm": 12.0}, "HSE06": {"100 T nm": 0.31, "1000 T nm": 12.0}, "r²SCAN with spin–orbit coupling": {"100 T nm": 0.32, "1000 T nm": 12.0}}, "in_r²SCAN_at_100_T_nm": {"field along x": {"current along x": 0.36, "current along y": 0.49, "current along z": 1.5}, "field along y": {"current along x": 0.49, "current along y": 0.36, "current along z": 1.5}, "field along z": {"current along x": 0.79, "current along y": 0.79, "current along z": 0.43}}}, "Fermi_surface": {"r²SCAN": {"rho_lambda_1e-16_ohm_m2": {"along a": 12.1, "along c": 18.4, "mean": 13.6}, "mean_speed_1e5_m_s": 4.99, "ballistic_conductance_1e15_S_m2": {"(001)": 0.428, "(100)": 0.562, "(110)": 0.601, "(101)": 0.562, "(111)": 0.599}}, "PBEsol": {"rho_lambda_1e-16_ohm_m2": {"along a": 12.3, "along c": 16.7, "mean": 13.5}, "mean_speed_1e5_m_s": 4.86, "ballistic_conductance_1e15_S_m2": {"(001)": 0.459, "(100)": 0.562, "(110)": 0.592, "(101)": 0.565, "(111)": 0.592}}, "LAK": {"rho_lambda_1e-16_ohm_m2": {"along a": 11.9, "along c": 19.5, "mean": 13.6}, "mean_speed_1e5_m_s": 4.94, "ballistic_conductance_1e15_S_m2": {"(001)": 0.413, "(100)": 0.568, "(110)": 0.609, "(101)": 0.565, "(111)": 0.605}}, "HSE06": {"rho_lambda_1e-16_ohm_m2": {"along a": 13.6, "along c": 17.7, "mean": 14.8}, "mean_speed_1e5_m_s": 6.2, "ballistic_conductance_1e15_S_m2": {"(001)": 0.422, "(100)": 0.515, "(110)": 0.53, "(101)": 0.517, "(111)": 0.532}}, "r²SCAN with spin–orbit coupling": {"rho_lambda_1e-16_ohm_m2": {"along a": 12.2, "along c": 19.0, "mean": 13.8}, "mean_speed_1e5_m_s": 4.84, "ballistic_conductance_1e15_S_m2": {"(001)": 0.42, "(100)": 0.559, "(110)": 0.595, "(101)": 0.557, "(111)": 0.592}}}, "at_0_K": {"Hall_coefficient_1e-10_m3_C": {"r²SCAN": {"equal_mean_free_paths": {"field along a": -1.39, "field along c": -0.752, "mean": -1.18}, "equal_relaxation_times": {"field along a": -0.373, "field along c": 0.505, "mean": -0.08}}}, "largest_change_of_a_component_with_finer_meshes_and_sheets_in_r²SCAN": {"equal_mean_free_paths": {"1e-10_m3_C": 0.002, "percent_of_the_largest_component": 0.2}, "equal_relaxation_times": {"1e-10_m3_C": 0.002, "percent_of_the_largest_component": 0.4}}}, "copper_calculated_likewise": {"Hall_coefficient_at_295_K_1e-10_m3_C": {"with_the_phonons'_scattering": {"r²SCAN": -0.399, "PBEsol": -0.389, "RPBE": -0.477}, "equal_mean_free_paths": {"r²SCAN": -0.357, "PBEsol": -0.358, "LAK": -0.35, "HSE06": -0.375}, "equal_relaxation_times": {"r²SCAN": -0.452, "PBEsol": -0.453, "LAK": -0.444, "HSE06": -0.472}}, "transverse_magnetoresistance_at_100_T_nm_percent": {"r²SCAN": 0.027, "PBEsol": 0.027, "LAK": 0.027, "HSE06": 0.028}}, "structure_in_r²SCAN": {"conventional_cell": {"lengths_A": [3.943, 3.943, 12.7676], "angles_deg": [90.0, 90.0, 90.0]}, "primitive_vectors_A": [[-1.9715, 1.9715, 6.3838], [1.9715, -1.9715, 6.3838], [1.9715, 1.9715, -6.3838]], "fractional_sites": [["Ba", 0.0, 0.0, 0.0], ["Rh", 0.75, 0.25, 0.5], ["Rh", 0.25, 0.75, 0.5], ["P", 0.3494, 0.3494, 0.0], ["P", 0.6506, 0.6506, 0.0]]}, "notes_on_the_results": {"doubts": ["In HSE06 the program warned of a possible lower state, with a gap or unpaired spins, though true metals can get that warning too. None was searched for.", "For a field along at least one axis, the Hall coefficient's sign depends on the scattering."]}, "run_times": ["r²SCAN relaxation of the crystal, with a search for lower electronic states, in our DFT code (5 atoms): 670 s on 32 vCPUs (Intel Xeon).", "r²SCAN Fermi sheets at 295 K, with their orbits in a magnetic field, in our DFT code (5 atoms): 395 s on 16 vCPUs (AMD EPYC).", "r²SCAN Fermi sheets at 0 K, with their orbits in a magnetic field, in our DFT code, 2 runs (5 atoms): 54 to 80 s each on 16 vCPUs (AMD EPYC 9755, Intel Xeon).", "PBEsol Fermi sheets at 295 K, with their orbits in a magnetic field, in our DFT code (5 atoms): 263 s on 16 vCPUs (Intel Xeon).", "LAK Fermi sheets at 295 K, with their orbits in a magnetic field, in our DFT code (5 atoms): 334 s on 16 vCPUs (AMD EPYC 9755).", "HSE06 Fermi sheets at 295 K, with their orbits in a magnetic field, in our DFT code, in which at least one calculation stopped for want of memory: 130 s on 16 vCPUs (AMD EPYC 9755).", "HSE06 Fermi sheets at 295 K, with their orbits in a magnetic field, in our DFT code (5 atoms): 35 s on 16 vCPUs (AMD EPYC).", "r²SCAN with spin–orbit coupling Fermi sheets at 295 K, with their orbits in a magnetic field, in our DFT code (5 atoms): 92 s on 16 vCPUs (AMD EPYC 9R45).", "HSE06 Fermi sheets at 295 K, for the sum over their triangles, in our DFT code (5 atoms): 89 s on 16 vCPUs (Intel Xeon)."]}